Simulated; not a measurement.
{"material": "amorphous Mg₅₆Cu₂₃P₂₁", "family": "amorphous metals", "design": {"base": "Mg", "second": "P", "second_percent": 21, "third": "Cu", "third_percent": 23, "fourth": null, "fourth_percent": 0}, "nominal_atomic_percent": {"Cu": 23.0, "Mg": 56.0, "P": 21.0}, "method": "The learned potential PET-MAD-S 1.6 cooled 6 melts of about 100 atoms (starting temperature 1300 to 1500 K) at 14 to 17 K/ps, with its pressure corrected to DFT's, to 45% of their starting temperature, and then to 300 K in a few ps. r²SCAN then relaxed each glass's atoms and volume at 0 K. So fast a quench leaves more disorder than a real glass has, and the composition may really crystallise or unmix. VASP then calculated the cells in r²SCAN at one k-point, without spin. A cell counts as relaxed if no force is over 0.15 eV/Å. A learned potential proposes how the ions follow a strain, and directions in which it slides are pinned. That can leave one cell's modulus a fifth too high. The moduli are Voigt's averages, an upper bound. Neighbours are counted within the mean of their solid-angle shells (but within 0.4 Å of the sum of their covalent radii for a pair of B or P with B, Si, P or Ge), and their means are over the atoms. The mean bond length averages each kind of bond's median. In the list of neighbours alone, the pairs of Mg with any metal are instead counted up to the first minimum in each pair's radial distribution function, pooled over our metallic glasses: 3.56 Å for Cu–Mg and 4.00 Å for Mg–Mg. Those minima are broad, and cutoffs that were 0.1 Å shorter would lower the count around Mg by 3%. The longest of those pairs needn't touch. The solid-angle shells leave out a large atom's furthest neighbours, so the mean coordination number is under this list's average of 11.4, and the mean bond length is shorter than it would be over this list's pairs. Counts up to those minima weren't in the check against measurements. The formation energy is from the elements' crystals and molecules, whose runs had their own cutoff and k-meshes, with no correction.", "check_against_measurements": {"summary": "Against measurements on amorphous metals, this method's mean error, and its root-mean-square error in a change, were: density 3% high and 9% (31 cases); Young's modulus 9% low and 17% (58 cases, and 2 with no value). Over amorphous materials of all sorts, they were 1% high and 2% for 50 bond lengths, and 1% high and 13% for 53 coordination numbers. No formation energy or thermal conductivity was compared. Magnetisations were compared almost only for alloys rich in Fe, Co and Ni. The spins start parallel, so a dilute alloy can keep a moment here and really be no ferromagnet, as Co₄₅Y₅₅ did, with 0.12 T.", "properties": {"density": {"bar": "missed, with an error in a change of 9%, against a bar of 5.5% and 80% for predicting no change", "least_change_taken_as_resolved": "10%"}, "Young's modulus": {"bar": "missed, with an error in a change of 17% (20% among films), against a bar of 11% and 81% for predicting no change", "least_change_taken_as_resolved": "22%"}}}, "caution": "Some of these results are doubtful; see the notes after them.", "density_g_per_cm3": {"mean": 3.118, "standard_error": 0.013, "cells": 6}, "youngs_modulus_gpa": null, "mean_coordination": {"mean": 10.607, "standard_error": 0.035, "cells": 6}, "mean_bond_length_angstrom": {"mean": 2.869, "standard_error": 0.005, "cells": 6}, "formation_energy_ev_per_atom": {"mean": -0.308, "standard_error": 0.002, "cells": 6}, "reuss_lower_bound_on_youngs_modulus_gpa": null, "neighbours": {"Cu": {"Cu": {"number": 3.551, "median_distance_angstrom": 2.507}, "Mg": {"number": 6.529, "median_distance_angstrom": 2.761}, "P": {"number": 0.377, "median_distance_angstrom": 2.349}}, "Mg": {"Cu": {"number": 2.682, "median_distance_angstrom": 2.761}, "Mg": {"number": 8.101, "median_distance_angstrom": 3.301}, "P": {"number": 2.551, "median_distance_angstrom": 2.627}}, "P": {"Cu": {"number": 0.413, "median_distance_angstrom": 2.349}, "Mg": {"number": 6.802, "median_distance_angstrom": 2.627}}}, "notes_on_the_results": {"known_limit": "A later test found that the cells of amorphous Mg₅₆Cu₂₃P₂₁ have partly unmixed. On average, Cu is 36% of the atoms in a cell's richer half and 8% in the other, where a random mix would give about 30% and 16%. The means over the cells may therefore depend on their size, and needn't be a uniform film's.", "why_null": "Values of youngs_modulus_gpa and reuss_lower_bound_on_youngs_modulus_gpa that aren't known to be sound are left out.", "remarks": ["Cell 1 gave no elastic constants. They came out unstable, which this method's noise can cause."]}, "run_times": ["melt and quench on the learned potential PET-MAD-S 1.6 (with VASP's single points, to correct its pressure), 6 runs (100 atoms): 5,628 to 6,169 s each on 4 vCPUs (AMD EPYC).", "r²SCAN relaxation in VASP, 6 runs (100 atoms): 275 to 1,453 s each on 16 vCPUs (AMD EPYC, Intel Xeon).", "r²SCAN elastic constants in VASP, with no result: 2,001 s on 16 vCPUs (AMD EPYC).", "r²SCAN elastic constants in VASP, 5 runs (100 atoms): 1,122 to 2,193 s each on 16 vCPUs (AMD EPYC, Intel Xeon)."]}